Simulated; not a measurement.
{"formula": "TlWH2Cl8", "space_group": "P-1", "property": "refractive index and optical absorption", "method": {"name": "r²SCAN+U+rVV10 by independent particles, moved to HSE06's gap, without excitons, local fields, phonons or spin–orbit coupling", "program": "dft", "known_error": "We have no test on magnets, and in our tests on 54 other crystals with direct gaps over 1.2 eV, it missed the refractive index measured below the gap by 3% on average."}, "notes": ["In a magnet one shift for all transitions is crude, and those within an ion's own shell, which colour many such crystals, are missing. With Tl, spin–orbit coupling could lower the edge by anything from almost nothing to about 1.2 eV, and no value from this spectrum is corrected for that. If p, d or f levels of Tl and W form a band edge, spin–orbit coupling mixes them, which can brighten a weak or forbidden transition, though not one that parity forbids, and can shrink the spread between polarisations.", "Spin–orbit coupling, which is left out, may change the gap and this spectrum.", "The onsets share the error of HSE06's gap. In our one test on a magnet of a 4d or 5d metal HSE06's gap was about 2 eV wider than the measured one, and in 44 magnetic insulators of 3d metals it missed by 0.7 eV on average.", "Coordinates of k are in the reciprocal axes of the conventional cell.", "The remaining notes are on the crystal's structure and ground state.", "The magnetic orders were compared without spin–orbit coupling, which is strong on W, and can change which is lowest.", "r²SCAN+U+rVV10 can choose the wrong magnetic order, or give one to a crystal that really has none.", "A U can give moments to a compound with one d electron that really has none, as it does the metal SrVO₃, and VO₂, whose ions really pair."], "caution": "Some of these results are doubtful; see the notes after them.", "structure": {"cell": {"a": 6.277, "b": 5.984, "c": 7.676, "alpha": 77, "beta": 84.39, "gamma": 79.47}, "sites": [["Tl", "1a", 0, 0, 0], ["W", "1g", 0, 0.5, 0.5], ["H", "2i", 0.4098, 0.3785, 0.1893], ["Cl", "2i", 0.2054, 0.1354, 0.5562], ["Cl", "2i", 0.3019, 0.6521, 0.3377], ["Cl", "2i", 0.1076, 0.5573, 0.7702], ["Cl", "2i", 0.4541, 0.2043, 0.107]], "relaxed_in": "r²SCAN+U+rVV10 (U = 3 eV on W)", "starting_structure": "a calculated one from the Alexandria database"}, "values": {"refractive_index_at_long_wavelengths": 2.12, "electronic_permittivity": 4.48, "refractive_index_at_589_nm": 2.31, "refractive_index_at_589_nm_by_polarisation": {"at 19° from a": 2.17, "at 9° from c": 2.33, "at 35° from b": 2.43}, "birefringence_at_long_wavelengths": 0.174, "birefringence_at_589_nm": 0.258, "abbe_number": null, "onset_of_direct_absorption_at_1_per_μm_eV": 1.44, "onset_above_band_gap_eV": 0.28, "onset_of_direct_absorption_at_10_per_μm_eV": 2.64, "direct_absorption_at_589_nm_per_μm": 0, "efficiency_of_an_ideal_solar_cell_0.5_μm_thick_by_direct_absorption_percent": 14.3}, "ground_state": {"method": "r²SCAN+U+rVV10", "program": "dft", "energy_above_hull_meV_per_atom": 13, "magnetic_order": "ferromagnetic", "kind_of_order_is_decided_in_this_method": false}, "notes_on_the_results": {"notes": ["Every transition is moved down by 0.01 eV, which makes the least direct gap 1.37 eV, as in HSE06. The band gap in HSE06 is 1.16 eV, and without phonons nothing is absorbed between the two.", "The transition across r²SCAN+U+rVV10's least direct gap, at a point near k = (0.1, 0.24, −0.4), is weak: its Kane energy 2|p|²/m is 0.02 eV, as a mean over polarisations. No transition at that point up to 3.0 eV higher has a mean Kane energy of 1 eV.", "Some polarisation reaches 1 per μm at 1.40 eV, but from 1.77 to 2.29 eV none does, and only at 2.41 eV do they all. The first polarisation lies at 31° from b and the last at 34° from b, 62° apart. In between, the strongest absorption falls back to 0.00 per μm, at 2.07 eV.", "Up to 8 eV, the mean ε₂, smoothed by 0.1 eV, has peaks of 0.40 at 1.6 eV, 3.7 at 3.2 eV, 5.5 at 6.4 eV and 4.4 at 7.8 eV.", "The mean index rises by 0.3723 from 656 to 486 nm, for an Abbe number of 3.5, which doesn't count, since the crystal absorbs at or near those wavelengths.", "Sunlight (AM1.5G) offers 42.1 mA/cm² above the band gap of 1.16 eV, of which a film 500 nm thick on a mirror, with no reflection at its front, absorbs 18.5 by direct transitions. With only the radiative loss of a perfect absorber with that gap, a film's efficiency would be 14.3%.", "A weaker band lies below the main absorption, and the onset at 1 per μm may be either's.", "The remaining notes are on the crystal's structure and ground state.", "The crystal's relaxation moved far from the starting structure.", "The crystal's strongest bonds, judged by their lengths, formed chains before its relaxation, and now form a three-dimensional network.", "Started from a learned potential's guess instead, DFT relaxes the crystal into another form, with space group P-1 and 23.08 Å³ per atom, which is 3 meV per atom lower.", "The gap in r²SCAN+U+rVV10 may be too narrow, but a U on Mo or W can also open a gap in a crystal that is really a metal."]}, "run_times": {"this_property": ["HSE06 single point with band energies, 2 runs (12 atoms, 30 k-points, bands at 8 k-points, spin-polarised): 32 to 34 s each on 16 vCPUs (AMD EPYC).", "PBEsol+U single point, 2 runs (12 atoms, 12 k-points, spin-polarised): 7 to 8 s each on 4 vCPUs (Intel Xeon).", "PBEsol+U search for the lowest filling of the orbitals (12 atoms, 12 k-points, spin-polarised, light settings): 1.8 min on 4 vCPUs (Intel Xeon).", "r²SCAN+U+rVV10 single point with independent-particle optics (12 atoms, 144 k-points, 100 bands, k·p interpolation between the k-points, spin-polarised): 53 s on 16 vCPUs (Intel Xeon).", "r²SCAN+U+rVV10 single point with independent-particle optics (12 atoms, 144 k-points, 1 k-point for the optics, 23 empty bands, spin-polarised): 42 s on 16 vCPUs (AMD EPYC).", "Together these used 51 vCPU-minutes."]}}